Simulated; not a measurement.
{"formula": "ThAs2", "space_group": "P4/nmm", "property": "relaxed structure and formation energy", "method": {"name": "r²SCAN", "program": "our DFT code", "known_error": "On compounds other than oxides and halides in our tests, it missed measured formation enthalpies by 0.06 eV per atom and volumes by 1.6% on average. Its competing phases and elements may have used any of our builds. Put on one zero, their energies agreed within 0.13 meV per atom in nine of ten, but about one magnetic run in fifty ended in another state."}, "notes": ["A learned potential took the relaxation's first steps, and DFT finished it. No distortion of lower symmetry was looked for, except any that an order of spins or orbitals brings, so the crystal may be unstable against one.", "The values with spin–orbit coupling rest on a further run, with no atom moved. All the others leave it out. In our tests on ThN and ThTe, the coupling raised the formation energy by 0.01 eV per atom in our DFT code, but by 0.06 and 0.03 in VASP.", "The hull is built from a list of measured and predicted phases of these elements, in the same method. Most of those were relaxed by a learned potential and then loosely by DFT, which in a few left the potential's cell as it was.", "In our tests the cohesive energies of Th to Cm missed by up to 1 eV per atom.", "The states at the Fermi level are averaged over about 0.1 eV.", "A label such as As1 counts that element's sites, in the structure's order.", "The formation energy is relative to fcc Th and black As (not its usual form).", "A real form can lie above another if it is made at high pressure or temperature. DFT can also misrank two forms, as r²SCAN puts rutile above anatase, and hcp Co above bcc.", "Thorium has no stable isotope, so this crystal is radioactive."], "structure": {"origin_choice": 2, "cell": {"a": 4.107, "c": 8.612}, "sites": [["Th", "2c", 0.25, 0.25, 0.282], ["As", "2a", 0.75, 0.25, 0], ["As", "2c", 0.25, 0.25, 0.637]], "relaxed_in": "r²SCAN", "before_relaxation": {"source": "a measured one from the Crystallography Open Database", "space_group": "P4/nmm", "origin_choice": 2, "cell": {"a": 4.086, "c": 8.575}, "sites": [["Th", "2c", 0.25, 0.25, 0.28], ["As", "2a", 0.75, 0.25, 0], ["As", "2c", 0.25, 0.25, 0.64]]}}, "values": {"formation_energy_eV_per_atom": -1.208, "energy_above_hull_meV_per_atom": 14, "cohesive_energy_eV_per_atom": 5.1, "band_gap_eV": 0.0, "states_at_fermi_level_per_eV_per_atom": 0.3, "unenhanced_sommerfeld_coefficient_mJ_per_K2_per_mol_of_atoms": 0.7, "density_g_per_cm3": 8.73, "volume_Å3_per_atom": 24.21, "magnetic_order": "none", "formation_energy_with_spin_orbit_eV_per_atom": -1.21, "band_gap_with_spin_orbit_eV": 0.0, "states_at_fermi_level_with_spin_orbit_per_eV_per_atom": 0.3, "dimensions_of_bonding": 3, "is_polar": false, "nearest_neighbours_Å": {"As–As": 2.9, "Th–As": 2.99}, "neighbours": {"Th": "9 As (4 at 2.99, 1 at 3.06 and 4 at 3.18 Å)", "As1": "4 As at 2.90 Å and 4 Th at 3.18 Å", "As2": "5 Th (4 at 2.99 and 1 at 3.06 Å)"}, "lowest_mixture_of_other_formulas": [{"formula": "Th3As4", "space_group": "I-43d", "share_of_atoms": 0.778, "formation_energy_eV_per_atom": -1.555, "structure_is_from": "the Materials Project"}, {"formula": "As", "share_of_atoms": 0.222}], "energy_above_that_mixture_meV_per_atom": 2}, "measured": ["Measured at an unlisted temperature: a = 4.086 Å and c = 8.575 Å (Zeitschrift für Kristallographie 171, 23, 1985; COD 9008345). The relaxed volume is 1.5% larger. In the measured cell, the relaxed fractional coordinates put every atom within 0.03 Å of its measured place.", "Measured: volume 23.86 Å³/atom (diffraction)."], "notes_on_the_results": {"notes": ["Through its 9 As, Th shares faces with 4 Th, edges with 8 Th, and corners with 4 Th.", "The crystal lies 14 meV per atom above another structure of this formula, one built by analogy with a form of ThP₂, in space group Pnma. That structure has a formation energy of −1.222 eV per atom and 24.3 Å³ per atom, and is listed with 12 atoms in its primitive cell. On its own mesh of k-points, that structure's gap is zero in r²SCAN.", "The relaxed crystal is itself among the listed phases, one from the Materials Project, and the Materials Project or the COD lists a sample in its space group.", "No lower state came from starting with parallel spins.", "Its electrons could fill whole bands, but these overlap the next by at least 1.31 eV."]}, "run_times": {"relaxation_and_ground_state": ["Our DFT code, r²SCAN single point, 5 runs (6 atoms): from 12 s (216 k-points, spin-polarised, light settings) to 17 s (64 k-points, spin-polarised) on 4 vCPUs (AMD EPYC), summing to 72 s.", "Our DFT code, r²SCAN relaxation (6 atoms, 294 k-points, 7 steps): 21 s on 4 vCPUs (AMD EPYC).", "Our DFT code, r²SCAN single point with band energies (6 atoms, 294 k-points, bands at 160 k-points): 22 s on 4 vCPUs (AMD EPYC).", "Our DFT code, r²SCAN single point with density of states (6 atoms, 128 k-points, 1,024-point k-mesh for the density of states): 16 s on 4 vCPUs (AMD EPYC).", "Our DFT code, r²SCAN+SOC single point with density of states (6 atoms, 128 k-points, 1,024-point k-mesh for the density of states): 16 s on 16 vCPUs (AMD EPYC).", "Together these used 13 vCPU-minutes."]}}